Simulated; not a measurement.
{"formula": "PbPuF6", "space_group": "R-3m", "property": "relaxed structure and formation energy", "method": {"name": "r²SCAN+U (U = 1 eV on Pu)", "program": "dft", "known_error": "On 18 oxides and halides of Np and Pu in our tests, each left out of the fit of its elements' energies, it missed measured formation enthalpies by 0.04 eV per atom on average, but, partly against estimated enthalpies, it put some halides 0.05 to 0.27 too low."}, "notes": ["A learned potential took the relaxation's first steps, and DFT finished it. No distortion of lower symmetry was looked for, except any that an order of spins or orbitals brings, so the crystal may be unstable against one.", "The values with spin–orbit coupling rest on a further run, with no atom moved and the spins started along c. All the others leave it out. Without spin–orbit coupling, the formation energy of a compound of Pb or Bi is probably too low.", "The hull is built from a list of measured and predicted phases of these elements, in the same method. Most of those were relaxed by a learned potential and then loosely by DFT, which in a few left the potential's cell as it was.", "The energies of the metals with a U, and of O₂, F₂ and Cl₂, each have a shift that is fitted to measured formation enthalpies.", "The density takes Pu's mass number as 244.", "The formation energy is relative to fcc Pb, Pu's fitted energy and F₂'s fitted energy.", "The moments on plutonium are the spins alone, without the orbital moment, which opposes the spin and is usually as large or larger. The real moments on plutonium, and their order, may be quite different, or they may vanish.", "Plutonium has no stable isotope, so this crystal is radioactive.", "The formation energy isn't corrected for spin–orbit coupling.", "In our tests on NpO₂ and PuO₂, the gap in r²SCAN+U was 0.9 to 1.4 eV too narrow (against the measured gaps in McCleskey et al., J. Appl. Phys. 113, 013515, 2013).", "r²SCAN+U can choose the wrong magnetic order, or give one to a crystal that really has none."], "caution": "Some of these results are doubtful; see the notes after them.", "structure": {"cell": {"a": 6.393, "c": 16.591}, "sites": [["Pb", "3a", 0, 0, 0], ["Pu", "3b", 0, 0, 0.5], ["F", "18h", 0.1556, 0.8444, 0.579]], "relaxed_in": "r²SCAN+U (U = 1 eV on Pu)", "before_relaxation": {"source": "a calculated one from the Open Quantum Materials Database", "left_out_as_compressed": true, "compared_with": "the relaxed cell, which is over 3% larger"}}, "values": {"formation_energy_eV_per_atom": -3.317, "energy_above_hull_meV_per_atom": 79, "band_gap_eV": 1.76, "gap_is_direct": false, "least_direct_gap_eV": 1.92, "density_g_per_cm3": 4.79, "volume_Å3_per_atom": 24.47, "magnetic_order": "ferromagnetic", "kind_of_order_is_decided_in_this_method": false, "net_moment_μB_per_formula_unit": 4.0, "band_gap_with_spin_orbit_eV": 1.88, "dimensions_of_bonding": 3, "is_polar": false, "nearest_neighbours_Å": {"Pu–F": 2.17, "Pb–F": 2.45}, "neighbours": {"Pb": "6 F at 2.45 Å [PbF₆ octahedron]", "Pu": "6 F at 2.17 Å [PuF₆ octahedron]", "F": "1 Pu at 2.17 Å and 1 Pb at 2.45 Å"}, "lowest_mixture_of_other_formulas": [{"formula": "PuF4", "space_group": "C2/c", "share_of_atoms": 0.625, "formation_energy_eV_per_atom": -3.89, "structure_is_from": "the Materials Project"}, {"formula": "PbF2", "space_group": "Fm-3m", "share_of_atoms": 0.375, "formation_energy_eV_per_atom": -2.571, "structure_is_from": "the Materials Project"}], "energy_above_that_mixture_meV_per_atom": 79}, "notes_on_the_results": {"notes": ["Another state ties with parallel spins, which are shown by convention.", "The lowest orders that were compared lie within 1 meV per magnetic atom of each other, so in this method the crystal would order only below about 10 K, if at all, unless other pairs of spins couple more strongly.", "The crystal's relaxation began in space group Fm-3m with 8 atoms in the primitive cell, and didn't keep that symmetry.", "Through its 6 F, Pb shares corners with 6 Pu. Through its 6 F, Pu shares corners with 6 Pb.", "Another structure of this formula, one from OQMD in space group Fm-3m, lies 1 meV per atom above the crystal, which counts as a tie, and has nearly the same volume.", "The magnetic order is undecided, since the lowest states are too close to rank with confidence.", "The gap depends on the order: in r²SCAN+U and on the same k-points, another state, with opposed spins and no net moment, has a gap that is 0.20 eV wider.", "Occupations of the f shells' natural orbitals, out of 1 for each spin, with U = 1 eV on Pu: Pu, majority 0.99 × 3, 0.98, 0.13 × 2, 0.07 and minority 0.10 × 2, 0.09, 0.04 × 2, 0.03, 0.00. These 5f orbitals are found without spin–orbit coupling, which would mix them, so the real states are combinations of them.", "The electrons with a U may settle in several states, and this is the lowest that a search found in this cell. The orbitals with a U have less symmetry than the starting structure, and the atoms were free to follow. An order of f orbitals can distort a crystal far more here than it really does.", "The band gap is indirect, from the zone-boundary point k = (0, 0, 1.5) to the zone-boundary point k = (0, 0.5, 1). Both edges of the gap belong to the majority spin. The least direct gap within one spin lies at the zone-boundary point k = (0, 0, 1.5). Here k is in the reciprocal axes of the conventional cell."]}, "run_times": {"relaxation_and_ground_state": ["The learned potential PET-OMat, first guess at the structure, which DFT may not use (8 atoms): 10 s on 4 vCPUs (AMD EPYC).", "r²SCAN+U single point, 11 runs (spin-polarised): from 10 s (8 atoms, 3×3×3 k-mesh, light settings) to 69 s (16 atoms, 32 k-points, light settings) on 4 vCPUs (Intel Xeon), summing to 6.3 min.", "r²SCAN+U single point (16 atoms, 108 k-points, spin-polarised): 16 s on 16 vCPUs (Intel Xeon).", "r²SCAN+U search for the lowest filling of the orbitals, 3 runs (8 atoms, 16 k-points, spin-polarised, light settings): 10 to 65 s each on 4 vCPUs (Intel Xeon), summing to 1.8 min.", "r²SCAN+U relaxation, 2 runs (8 atoms, 4×4×4 k-mesh, spin-polarised, 7 steps): 99 s to 3.2 min each on 4 vCPUs (Intel Xeon).", "r²SCAN+U relaxation (8 atoms, 48 k-points, spin-polarised, 6 steps): 36 s on 16 vCPUs (Intel Xeon).", "r²SCAN+U single point with band energies (8 atoms, 6×6×6 k-mesh, bands at 50 k-points, spin-polarised): 23 s on 16 vCPUs (Intel Xeon).", "r²SCAN+U single point with band energies, 3 runs (8 atoms, spin-polarised): from 21 s (3×3×3 k-mesh, bands at 11 k-points) to 50 s (6×6×6 k-mesh, bands at 21 k-points) on 4 vCPUs (Intel Xeon), summing to 1.9 min.", "r²SCAN+U+SOC single point with band energies (8 atoms, 3×3×3 k-mesh, bands at 11 k-points): 75 s on 4 vCPUs (Intel Xeon).", "r²SCAN+U+SOC single point with band energies (8 atoms, 3×3×3 k-mesh, with a search for the band edges over many further k-points): 57 s on 16 vCPUs (Intel Xeon).", "Together these used 1.7 vCPU-hours."]}}